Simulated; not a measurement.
{"formula": "K3Ag2Cl7", "space_group": "I4/mmm", "property": "electric field gradients and quadrupole couplings", "method": {"name": "r²SCAN+rVV10", "program": "dft", "known_error": "In our tests on 74 crystals, 83 quadrupole couplings of various elements lay typically 10% from the measured ones, and within 25% four times in five, though small ones can be far off."}, "notes": ["The gradients are for atoms at rest. Vzz is the tensor's principal value of largest size. A coupling is the size of eQVzz/h, for the isotope's tabulated quadrupole moment Q (Stone, IAEA, INDC(NDS)-0833, 2021). A site's number counts its element's sites in the structure's order."], "caution": "Some of these results are doubtful; see the notes after them.", "structure": {"cell": {"a": 5.019, "c": 25.287}, "sites": [["K", "2a", 0, 0, 0], ["K", "4e", 0, 0, 0.1795], ["Ag", "4e", 0, 0, 0.4006], ["Cl", "2b", 0, 0, 0.5], ["Cl", "4e", 0, 0, 0.3004], ["Cl", "8g", 0, 0.5, 0.0949]], "relaxed_in": "r²SCAN+rVV10", "starting_structure": "a calculated one from the Alexandria database"}, "values": {"sites": {"K1": {"Vzz_1e21_V_per_m2": 0.09, "asymmetry": 0.0, "isotope": "39K", "quadrupole_coupling_size_MHz": 0.135, "highest_NQR_line_MHz": 0.067}, "K2": {"Vzz_1e21_V_per_m2": -0.86, "asymmetry": 0.0, "isotope": "39K", "quadrupole_coupling_size_MHz": 1.25, "highest_NQR_line_MHz": 0.626}, "Ag": {"Vzz_1e21_V_per_m2": null}, "Cl1": {"Vzz_1e21_V_per_m2": 24.2, "asymmetry": 0.0, "Vzz_axis": "along c (towards a neighbouring Ag)", "isotope": "35Cl", "quadrupole_coupling_size_MHz": 47.7, "highest_NQR_line_MHz": 23.9}, "Cl2": {"Vzz_1e21_V_per_m2": 10.4, "asymmetry": 0.0, "Vzz_axis": "along c (towards a neighbouring Ag)", "isotope": "35Cl", "quadrupole_coupling_size_MHz": 20.5, "highest_NQR_line_MHz": 10.2}, "Cl3": {"Vzz_1e21_V_per_m2": 19.2, "asymmetry": 0.06, "Vzz_axis": "at right angles to c (towards a neighbouring Ag)", "isotope": "35Cl", "quadrupole_coupling_size_MHz": 37.9, "highest_NQR_line_MHz": 19.0}}}, "ground_state": {"method": "r²SCAN+rVV10", "program": "dft", "energy_above_hull_meV_per_atom": 9, "magnetic_order": "none"}, "notes_on_the_results": {"notes": ["In 10²¹ V/m², Vzz comes out as −1.1 (asymmetry 0.00) at Ag. That isn't given as a value, since it changes much with the k-points.", "By Löwdin's projections, Cl1's p orbital along the axis of Vzz holds 1.60 electrons, and the two across it 1.96 each on average; Cl2's p orbital along the axis of Vzz holds 1.78 electrons, and the two across it 1.95 each on average; Cl3's p orbital along the axis of Vzz holds 1.67 electrons, and the two across it 1.96 each on average. These counts move charge from anions to cations, so they compare only between sites with like neighbours, and to about 0.03 electron. In our tests such counts followed large changes of a gradient, but not always those of about 10%.", "At K1 and K2, a coarser mesh of k-points may change the gradient by up to a quarter, or by 0.04 × 10²¹ V/m² where it is small.", "The remaining notes are on the crystal's structure and ground state.", "By the formula's charges, there are holes on its Ag or its anions, which r²SCAN+rVV10 may spread too far. So the real crystal may have moments or a gap, as most other salts with such holes do in our calculations."]}, "run_times": {"this_property": ["r²SCAN+rVV10 single point with electric field gradients, 2 runs (12 atoms): 6 s (288 k-points) and 7 s (675 k-points) on 16 vCPUs (AMD EPYC).", "r²SCAN+rVV10 single point (12 atoms, 288 k-points): 8 s on 16 vCPUs (AMD EPYC).", "Together these used 5.6 vCPU-minutes."]}}